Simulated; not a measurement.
{"step": "CH3CH(CH3)NC(CH3)O* + O* → CH3CH(CH2)NC(CH3)O* + OH*", "face": "Co(0001)", "about": "Part of a network of reactions for the thermal atomic layer deposition of Co on itself. The slab was cut from the crystal at rev-vdW-DF2's lattice (a = 2.478, c = 4.003 Å), and is 6.0 Å thick, with its lowest 50% of atoms held. It's a magnet in rev-vdW-DF2, with up to 1.7 μB on an atom, and the learned potentials that proposed its structures take no spin. In rev-vdW-DF2's tests of this slab with Cl, CO and an adatom, a finer k-mesh than the energies' moved an energy of adsorption by up to 0.02 eV (1.2%), a wider cell (where the site was the same) by 0.01 eV (0.7%), and more held layers by 0.02 eV (0.9%), where the percentages are of those energies' mean size. r²SCAN+rVV10 makes the clean slab a stronger magnet than rev-vdW-DF2 does (1.80 μB an atom against 1.67), and can stand apart on it: counted from CH₄ and H₂, it puts a C atom 0.67 eV higher, against at most 0.13 on the pure metals without spin.", "method": "Plane-wave PAW DFT in our DFT code. rev-vdW-DF2 made the structures and vibrations, from starts that learned potentials proposed, and r²SCAN+rVV10, optB88-vdW and RPBE are single points on those structures. optB88-vdW is close kin to rev-vdW-DF2, so their agreement shows little, and RPBE has no dispersion, so it binds large fragments too weakly. A star marks what is adsorbed. Each fragment is alone in its cell on a clean face, where a film that grows is crowded and rough. Energies are electronic, with no zero-point energy unless they say so. The slab is Co64, with its lowest 32 atoms held, in a cell of 0.85 nm² by 25 Å, with a dipole correction. Its k-mesh is 2×2 shifted for structures and 3×3 shifted for energies, which are extrapolated from a Gaussian smearing of 0.2 eV. Each energy had a search for lower electronic states. rev-vdW-DF2's also tested for a magnet, and the other methods have spin only where it found one. Wavenumbers are with the slab held still, so by the reduced mass the stretch of a bond to one of its atoms is too low, by up to about half where that atom is much the lighter. Reactants and products are each at their lowest found, and apart, from runs that aren't among those timed here. Atoms count as bonded within 1.22 times the sum of their covalent radii plus 0.1 Å, and hollows of different stacking aren't told apart.", "search": "The learned potential PET-MAD began 18 scans and 40 guesses with the bonds half made, and refined the lowest, which it also tried at 24 other places. Another learned potential climbed from 32 copies of the lowest tops. DFT tried 4 of the lowest paths, and a lower one may exist. Moves between sites and conformers are taken to be faster than the step. One calculator jumped between all these structures, which is the likely cause of any warning on its trajectory's energy.", "known_errors": ["Against 15 barriers of small molecules on Ru, Rh, Ir and NiAl, derived from measurements (three are those of functionals that match molecular beams, one of them RPBE), the mean absolute error was 0.41 eV (46% of the mean size) in rev-vdW-DF2, 0.50 (55%) in r²SCAN+rVV10, 0.35 (39%) in optB88-vdW and 0.16 (18%) in RPBE. On average rev-vdW-DF2 put the 7 from the gas 0.56 eV (77%) too low, the 5 splittings on the surface 0.29 eV (31%) too low and the 3 recombinations 0.28 eV (22%) too high. In rev-vdW-DF2, 29 differences between them of over 0.2 eV (0.87 on average) were 58% off, and 86% had the right sign. So rev-vdW-DF2 missed our pass mark (0.2 eV and 25%, with differences under 50% off and 85% right in sign). RPBE met it. Trends between faces are barely tested. No measured case had a halogen, a precursor or a large ligand, or was on Mo or a silicide.", "A random 162 steps were searched again on PET-MAD alone, about three times as hard and from another seed. In rev-vdW-DF2 its top was over 0.1 eV lower (about 14% of a typical barrier) in 24, and that much higher in 11. Only 10 of the lower ones were converged saddles that lead to the products, and those were at most 0.5 eV lower.", "As a test of the program alone, VASP made r²SCAN+rVV10 single points on the same structures for 1099 steps of smaller fragments without spin. Its barriers differed from our DFT code's by a mean 0.004 eV (0.6% of their mean size), and by at most 0.03."], "outcome": "The top is a saddle that was converged on DFT's forces, with a negative curvature along its mode. DFT relaxations from its two sides gave the structures before and after it. Those could stop at 0.05 eV/Å, so either may be a shelf and no true minimum.", "top_above_the_reactants_eV": {"rev-vdW-DF2": 1.47, "r²SCAN+rVV10": 1.47, "optB88-vdW": 1.56, "RPBE": 1.69, "range": "0.22 eV, 14% of their mean size (0.09 eV without RPBE)"}, "reaction_energy_eV": {"rev-vdW-DF2": 0.27, "r²SCAN+rVV10": 0.12, "optB88-vdW": 0.4, "RPBE": 0.55, "range": "0.43 eV, 128% of their mean size (0.28 eV without RPBE)", "signs": "agree"}, "rates": {"about": "By transition-state theory, at kT/h over the highest in free energy of the top and the two sides, with no tunnelling, diffusion or count of equivalent paths. Where two fragments meet, a constant is per site, and is to be multiplied by both coverages. The adsorbate's atoms vibrate harmonically on a rigid slab, with imaginary modes and those under 50 cm⁻¹ raised to that, which understates the entropy of what is loosely bound.", "°C": [200, 300, 400], "forward": {"rev-vdW-DF2_zero_point_change_to_the_top_eV": -0.18, "rev-vdW-DF2_prefactor_over_the_top_at_300_°C_per_s": "3.4e+12", "log10_rate_constant_per_s": {"rev-vdW-DF2": [-1.3, 1.2, 2.9], "r²SCAN+rVV10": [-1.3, 1.2, 2.9], "optB88-vdW": [-2.3, 0.3, 2.2], "RPBE": [-3.7, -0.8, 1.2], "range": [2.4, 2.0, 1.7], "range_without_RPBE": [1.0, 0.9, 0.7]}}, "backward": {"rev-vdW-DF2_zero_point_change_to_the_top_eV": -0.12, "rev-vdW-DF2_prefactor_over_the_top_at_300_°C_per_s": "1.5e+13", "log10_rate_constant_per_s": {"rev-vdW-DF2": [1.7, 3.7, 5.1], "r²SCAN+rVV10": [0.1, 2.4, 4.0], "optB88-vdW": [2.1, 4.0, 5.4], "RPBE": [2.3, 4.2, 5.6], "range": [2.2, 1.8, 1.6], "range_without_RPBE": [2.0, 1.6, 1.4]}}}, "in_rev-vdW-DF2": {"apart": {"CH3CH(CH3)NC(CH3)O*": "O to 2 Co; N to 1 Co", "O*": "O to 3 Co", "CH3CH(CH2)NC(CH3)O*": "C to 2 Co; H to 1 Co; N to 2 Co; O to 1 Co", "OH*": "O to 3 Co"}, "along_the_path": {"before": {"eV_against_the_top_on_the_structures_mesh": -1.34, "parting_C14–H16_Å": 1.11, "forming_H16–O18_Å": 2.49, "bonded": "O to 2 Co; N to 1 Co; O to 3 Co"}, "top": {"eV_against_the_top_on_the_structures_mesh": 0.0, "parting_C14–H16_Å": 1.52, "forming_H16–O18_Å": 1.16, "bonded": "O to 2 Co; N to 1 Co; C to 1 Co; O to 3 Co"}, "after": {"eV_against_the_top_on_the_structures_mesh": -0.64, "parting_C14–H16_Å": 3.6, "forming_H16–O18_Å": 0.97, "bonded": "O to 1 Co; N to 1 Co; C to 1 Co; O to 3 Co"}}, "at_the_top": {"bonds_to_the_slab_Å": {"O6–Co(s)": [2.06, 2.08], "N7–Co(s)": [2.0], "C14–Co(s)": [2.19], "O18–Co(s)": [1.93, 1.97, 2.04]}, "own_bonds_Å": {"C1–C5": 1.5, "C5–O6": 1.32, "C5–N7": 1.3, "N7–C8": 1.48, "C8–C10": 1.53, "C8–C14": 1.53, "H16–O18": 1.16}, "bader_charge_e": -1.5, "bader_charges_e": {"C1": 0.02, "C5": 1.23, "O6": -1.15, "N7": -1.14, "C8": 0.35, "C10": 0.02, "C14": -0.34, "O18": -1.08}, "work_function_eV": {"clean": 5.21, "with_it": 3.95}, "d_band_centre_of_the_bonded_atoms_when_clean_eV": -1.39, "moment_of_the_cell_μB": {"clean": 106.89, "with_it": 106.92}, "largest_move_of_a_slab_atom_Å": 0.16, "wavenumbers_cm-1": "1216i 5i 68 101 108 135 157 185 218 225 238 279 303 343 404 448 469 501 547 564 585 603 817 870 923 936 963 1006 1015 1055 1104 1121 1154 1245 1266 1286 1309 1345 1356 1395 1415 1433 1434 1440 1521 2825 2881 2937 2940 2948 3006 3013 3023 3061", "structure_Å": "C1 0.00 0.00 3.96; H2 -0.34 -1.04 4.08; H3 1.08 0.04 4.19; H4 -0.53 0.64 4.67; C5 -0.21 0.42 2.53; O6 -0.34 -0.58 1.68; N7 -0.22 1.65 2.08; C8 -0.08 2.78 3.02; H9 0.54 2.45 3.87; C10 -1.46 3.17 3.56; H11 -1.90 2.35 4.15; H12 -2.15 3.40 2.74; H13 -1.38 4.06 4.21; C14 0.66 3.93 2.33; H15 0.75 4.79 3.02; H16 -0.46 4.74 1.70; H17 1.71 3.62 2.17; O18 -1.39 5.33 1.34; Co(s) -1.59 -0.35 0.06; Co(s) 0.91 -0.37 0.02; Co(s) -0.35 1.85 0.10; Co(s) 0.91 3.99 0.16; Co(s) -2.80 6.09 0.08; Co(s) -1.66 3.94 -0.02; Co(s) -0.33 6.22 -0.01"}}, "run_times": ["a search for a fragment's poses with the learned potential PET-MAD (81 atoms): 638 s on 16 vCPUs (AMD EPYC).", "a search for a step's saddles with the learned potential PET-MAD (82 atoms): 2,756 s on 16 vCPUs (Intel Xeon).", "rev-vdW-DF2 search for a saddle and its ends in our DFT code, with the learned potential PET-MAD choosing the steps, 2 runs (82 atoms): 1,101 to 2,583 s each on 16 vCPUs (AMD EPYC, Intel Xeon).", "rev-vdW-DF2 relaxation of a slab in our DFT code (64 atoms): 82 s on 16 vCPUs (Intel Xeon).", "rev-vdW-DF2 single point on a slab in our DFT code, with a search for lower electronic states, 3 runs (64 to 82 atoms): 125 to 431 s each on 16 vCPUs (AMD EPYC, Intel Xeon).", "r²SCAN+rVV10 single point on a slab in our DFT code, with a search for lower electronic states, 2 runs (64 to 82 atoms): 301 to 1,084 s each on 16 vCPUs (AMD EPYC, Intel Xeon).", "optB88-vdW single point on a slab in our DFT code, with a search for lower electronic states, 2 runs (64 to 82 atoms): 136 to 560 s each on 16 vCPUs (AMD EPYC, Intel Xeon).", "RPBE single point on a slab in our DFT code, with a search for lower electronic states, 2 runs (64 to 82 atoms): 103 to 170 s each on 16 vCPUs (AMD EPYC).", "searches for saddles and their ends with a learned potential, and not DFT (82 atoms): 32 s on one shared H100.", "rev-vdW-DF2 force constants of an adsorbate by finite differences in our DFT code, 3 runs (82 atoms): 1,412 to 2,066 s each on 16 vCPUs (AMD EPYC, Intel Xeon)."]}